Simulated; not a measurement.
{"formula": "Cs2MgCdBi2", "space_group": "P-4m2", "property": "relaxed structure and formation energy", "method": {"name": "r²SCAN+rVV10", "program": "our DFT code"}, "notes": ["A learned potential took the relaxation's first steps, and DFT finished it. No distortion of lower symmetry was looked for, except any that an order of spins or orbitals brings, so the crystal may be unstable against one.", "The hull is built from a list of measured and predicted phases of these elements, in the same method. Most of those were relaxed by a learned potential and then loosely by DFT, which in a few left the potential's cell as it was.", "Without spin–orbit coupling, which lowers free atoms of Tl, Pb, Bi and Po, the cohesive energy is too high.", "The formation energy is relative to bcc Cs, hcp Mg, hcp Cd and rhombohedral Bi.", "Our list of phases has no other structure of this formula, so none was compared.", "Without spin–orbit coupling, the gap in r²SCAN+rVV10 of a compound of Pb, Bi or Po can be far wider than the real one, as it is in PbTe and Bi₂Te₃.", "With spin–orbit coupling a gap in r²SCAN+rVV10 is usually too narrow, so it needn't be nearer the real one than the gap without."], "caution": "Some of these results are doubtful; see the notes after them.", "values": {"formation_energy_eV_per_atom": -0.548, "energy_above_hull_meV_per_atom": 0, "cohesive_energy_eV_per_atom": 2.18, "band_gap_eV": 0.25, "gap_is_direct": false, "least_direct_gap_eV": 0.35, "density_g_per_cm3": 6.04, "volume_Å3_per_atom": 37.58, "magnetic_order": "none", "formation_energy_with_spin_orbit_eV_per_atom": -0.533, "band_gap_with_spin_orbit_eV": 0.0, "states_at_fermi_level_with_spin_orbit_per_eV_per_atom": null, "dimensions_of_bonding": 3, "is_polar": false, "nearest_neighbours_Å": {"Cd–Bi": 3.02, "Mg–Bi": 3.02, "Cs–Bi": 3.83}, "neighbours": {"Cs": "5 Bi (4 at 3.83 and 1 at 4.15 Å), 2 Mg at 4.04 Å, 2 Cd at 4.04 Å and 4 Cs at 4.43 Å [1 more Bi at 4.88 Å]", "Mg": "4 Bi at 3.02 Å, 4 Cd at 3.53 Å and 4 Cs at 4.04 Å", "Cd": "4 Bi at 3.02 Å, 4 Mg at 3.53 Å and 4 Cs at 4.04 Å", "Bi": "2 Mg at 3.02 Å, 2 Cd at 3.02 Å and 5 Cs (4 at 3.83 and 1 at 4.15 Å) [1 more Cs at 4.88 Å]"}, "lowest_mixture_of_other_formulas": [{"formula": "CsCdBi", "space_group": "P4/nmm", "share_of_atoms": 0.5, "formation_energy_eV_per_atom": -0.449, "structure_is_from": "OQMD"}, {"formula": "CsMgBi", "space_group": "P4/nmm", "share_of_atoms": 0.5, "formation_energy_eV_per_atom": -0.643, "structure_is_by_analogy": true}], "energy_above_that_mixture_meV_per_atom": -2}, "structure": {"cell": {"a": 4.995, "c": 9.039}, "sites": [["Cs", "2g", 0, 0.5, 0.352], ["Mg", "1a", 0, 0, 0], ["Cd", "1b", 0.5, 0.5, 0], ["Bi", "2g", 0, 0.5, 0.8115]], "relaxed_in": "r²SCAN+rVV10", "before_relaxation": {"source": "a calculated one from the Open Quantum Materials Database", "space_group": "P-4m2", "cell": {"a": 5.072, "c": 9.224}, "sites": [["Cs", "2g", 0, 0.5, 0.3438], ["Mg", "1a", 0, 0, 0], ["Cd", "1b", 0.5, 0.5, 0], ["Bi", "2g", 0, 0.5, 0.8139]]}}, "notes_on_the_results": {"notes": ["The values with spin–orbit coupling rest on a further run, with no atom moved. All the others leave it out. In our tests on six compounds, our DFT code and VASP differed by 0.01 eV per atom on average in the coupling's effect on the formation energy. Its states at the Fermi level have no value with spin–orbit coupling, since the mesh of k-points doesn't resolve so few.", "With a gap as narrow as this crystal's, r²SCAN+rVV10 can put the wrong valley lowest, as it does in Ge.", "The relaxed crystal is itself among the listed phases, one from OQMD.", "No moments survive from a start with parallel spins.", "The band gap is indirect, from Z to Γ. The least direct gap lies at Γ.", "With spin–orbit coupling it has no gap, as the valence and conduction bands overlap by at least 0.04 eV."], "on_the_method": {"known_error": "On compounds with a large volume per atom in our tests, it missed measured formation enthalpies by 0.06 eV per atom and volumes by 1.7% on average. Its competing phases and elements may have used any of our builds. Put on one zero, their energies agreed within 0.13 meV per atom in nine of ten, but about one magnetic run in fifty ended in another state."}}, "run_times": {"relaxation_and_ground_state": ["The learned potential PET-MAD, first guess at the structure, which DFT may not use (6 atoms): 10 s on 4 vCPUs (Intel Xeon).", "Our DFT code, r²SCAN+rVV10 single point, 5 runs (6 atoms): from 5 s (75 k-points, light settings) to 13 s (75 k-points, spin-polarised) on 4 vCPUs, summing to 43 s.", "Our DFT code, r²SCAN+rVV10 relaxation (6 atoms, 72 k-points, 7 steps): 18 s on 4 vCPUs (Intel Xeon).", "Our DFT code, r²SCAN+rVV10 relaxation (6 atoms, 192 k-points, 5 steps): 10 s on 16 vCPUs (AMD EPYC).", "Our DFT code, r²SCAN+rVV10 single point with band energies, 3 runs (6 atoms, 100 k-points): from 7 s (bands at 3 k-points) to 18 s (bands at 79 k-points) on 4 vCPUs (Intel Xeon), summing to 33 s.", "Our DFT code, r²SCAN+rVV10+SOC single point with band energies (6 atoms, 75 k-points, bands at 11 k-points): 9 s on 16 vCPUs (AMD EPYC).", "Our DFT code, r²SCAN+rVV10+SOC single point with density of states (6 atoms, 108 k-points, 864-point k-mesh for the density of states): 52 s on 16 vCPUs (AMD EPYC).", "Together these used 26 vCPU-minutes."]}}